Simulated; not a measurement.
{"material": "amorphous SiO₂/largely crystalline HfO₂ with an oxide layer of 75% Lu and 25% P", "family": "dipole layers between amorphous silica and largely crystalline hafnia", "design": {"dopant": "Lu", "codopant": "P", "share": 25}, "added_cations_1e14_per_cm2": {"Lu": 5.44, "P": 1.81}, "method": "Learned potentials made this structure. NEP89 quenched the two films, and PET-MAD relaxed them, and then, with every mass set to 25 u, melted the middle of the stack at 5000 K, held it at 3200 K for 4.5 ps, cooled it to 1400 K in 9 ps and then to 100 K, and relaxed it. r²SCAN at 500 eV (PAW, Γ point, dipole correction) then relaxed it for up to 12 steps, towards 0.12 eV/Å. Atoms tagged 0 stayed where the potentials put them, and those tagged 2 moved as one body. The undoped stacks' and crystalline oxides' values were calculated beforehand in the DFT code, with the same PAW files. A threshold shift is the vacuum step of a blank, which is the same stack with a layer of HfO₂, less this stack's. In trials with P alone, no chain of bonds joined the silica to the hafnia in 3 of 16 cells. The shift of such a cell is that of two separate faces with the oxide between them, and not of a bonded gate stack.", "check_against_measurements": "This method missed its check: for six elements, differences between mean shifts were 0.32 V off, where 0.25 was allowed and predicting no change gives 0.44. That supports a large change's direction, and not its size. The other quantities are unchecked. No measured shift was compared for Lu. No measured shift was compared for P.", "limits": "There is no silicon channel, gate metal or fixed charge, and the layer was put at the interface by hand. The potentials have no explicit long-range electrostatics. PET-MAD's energies favour large dipoles more than r²SCAN's do, so it probably exaggerates differences between layers. The slab's free faces can set its gap. The melt's height is fixed by an assumed volume for each oxide, which the added thickness mostly repeats.", "note": "This is one small glass. Its step scatters from glass to glass by 0.6 to 1.2 V, depending on the layer, so only the mean of many is a prediction. A state's shares are as the DFT code divides it among the atoms, and another division would give other shares.", "zero_of_the_shifts": "The blank only adds HfO₂ to HfO₂, which should shift nothing, yet its vacuum step lies 0.26 ± 0.05 V from that of the stack with no layer, for an unknown cause. So the zero of these shifts is unsure by about that much, and those from the blank were mostly more negative than the measured ones.", "threshold_shift_of_all_cells_V": {"mean": -0.301, "standard_error": 0.088, "cells": 125, "mean_from_the_stack_with_no_layer": -0.046}, "r2SCAN": {"vacuum_step_hafnia_less_silica_eV": -1.04, "slab_gap_eV": 4.134, "highest_filled_state_shares": {"O": 0.92, "Si": 0.0, "Hf": 0.02, "Lu": 0.06, "P": 0.0}, "lowest_empty_state_shares": {"O": 0.4, "Si": 0.0, "Hf": 0.6, "Lu": 0.0, "P": 0.0}, "threshold_shift_V": -0.374, "largest_force_left_eV_per_angstrom": 0.096, "dopants": {"Lu": {"effective_coordination_number": 5.34, "oxygen_bond_angstrom": 2.211, "share_of_its_oxygens_on_Si": 0.27, "share_of_its_oxygens_on_Hf": 0.77}, "P": {"effective_coordination_number": 3.96, "oxygen_bond_angstrom": 1.538, "share_of_its_oxygens_on_Si": 0.0, "share_of_its_oxygens_on_Hf": 0.75}}, "Si_O_Si_bridges": 44, "oxygens_on_one_Si": 8, "O_O_bonds": 0}, "structure_from_the_learned_potentials": {"cell_angstrom": [10.5, 10.5, 29.0], "elements": "O O O O O Si Si O Si Si Si O Si Si O O O Si O Si Si O O Si Si Si O O O O O Si O O O O O O O O Si O O O Si O O O O O O O O Si O O O Si Si O Si Si Si O Si O Si O O O O O Hf O O O Hf O Hf O O O O O O O Hf O O O Hf Hf O O O O Hf O O O O O O Hf Hf O Hf O Hf O O Hf O O Hf Hf O O Hf O Hf O Hf O Hf O Hf O O Hf O Hf O O Hf O O O O O O O Hf Hf Lu O O O O Lu O Lu P O O O P O O O Lu O O Lu O Lu", "tags": "1010110000001111001011010011000100110011101000010101110010110100101101102112222212121122122122212121111111122221112221122112111222121212212112111111111111111111111111", "positions_angstrom": [[9.429, 7.359, 9.897], [6.463, 9.793, 5.122], [8.672, 6.224, 12.144], [7.145, 3.904, 5.503], [6.54, 4.849, 12.446], [9.277, 0.798, 8.854], [5.062, 9.721, 5.96], [4.737, 3.018, 6.046], [2.286, 0.317, 6.039], [1.471, 7.931, 7.308], [6.609, 5.971, 8.395], [3.157, 4.156, 7.776], [3.078, 6.399, 11.27], [8.65, 6.097, 10.476], [9.768, 9.946, 9.533], [3.926, 5.339, 12.15], [5.326, 6.929, 8.02], [5.747, 4.28, 6.237], [1.202, 8.174, 8.899], [3.699, 2.698, 7.235], [0.021, 8.58, 9.954], [5.122, 3.545, 10.731], [3.79, 0.089, 5.403], [5.08, 4.213, 12.226], [8.681, 3.822, 6.07], [6.807, 9.943, 8.389], [0.525, 8.809, 11.428], [4.099, 7.598, 10.763], [4.597, 8.189, 5.85], [6.177, 4.528, 7.788], [0.676, 4.201, 8.414], [4.16, 2.428, 10.027], [8.748, 3.639, 7.69], [8.982, 10.395, 5.183], [1.916, 6.856, 12.328], [7.103, 5.966, 9.926], [1.889, 9.407, 6.751], [8.011, 6.479, 7.674], [9.74, 2.167, 9.598], [7.628, 0.757, 8.868], [2.177, 4.307, 9.07], [4.516, 2.015, 8.454], [4.78, 3.372, 13.589], [9.978, 0.842, 7.399], [9.97, 1.032, 5.783], [5.452, 10.163, 7.499], [8.366, 7.775, 5.36], [2.619, 3.028, 10.002], [2.732, 6.909, 7.056], [1.685, 5.497, 14.943], [0.962, 0.732, 5.175], [5.305, 9.625, 11.979], [4.312, 1.243, 11.084], [5.874, 7.047, 15.451], [9.45, 2.54, 5.423], [2.49, 1.681, 6.913], [6.457, 7.461, 11.906], [7.912, 9.303, 5.701], [5.53, 8.401, 10.985], [6.324, 8.987, 9.66], [9.066, 6.73, 6.414], [7.126, 6.303, 12.782], [4.341, 6.862, 6.711], [4.889, 5.607, 5.806], [4.297, 0.292, 12.396], [9.337, 5.275, 5.733], [9.744, 3.659, 8.963], [4.798, 0.733, 13.902], [0.046, 7.358, 6.745], [2.425, 5.647, 9.958], [9.347, 4.68, 10.154], [7.828, 9.237, 7.334], [9.511, 9.412, 22.338], [4.846, 2.943, 16.292], [2.972, 5.087, 17.347], [0.124, 0.662, 22.059], [6.842, 7.662, 23.429], [5.691, 2.412, 23.868], [4.252, 2.41, 22.349], [2.883, 9.404, 23.811], [1.362, 9.275, 20.048], [0.439, 5.912, 23.874], [1.365, 5.408, 19.913], [5.692, 5.915, 23.868], [9.55, 2.551, 16.017], [6.096, 0.719, 16.406], [6.843, 4.163, 23.434], [2.882, 5.907, 23.822], [4.062, 9.253, 20.178], [0.124, 4.16, 22.062], [9.508, 2.412, 22.341], [1.943, 7.295, 19.974], [2.846, 0.66, 21.863], [5.372, 4.16, 22.053], [2.883, 2.403, 23.827], [9.296, 4.409, 14.357], [9.51, 5.912, 22.337], [3.528, 2.244, 19.72], [0.439, 2.41, 23.878], [8.992, 0.26, 17.927], [6.727, 9.072, 19.003], [5.07, 3.967, 18.692], [9.231, 9.423, 20.204], [5.974, 2.109, 14.879], [0.054, 9.315, 18.367], [6.546, 6.861, 16.93], [1.644, 8.89, 13.08], [5.373, 7.658, 22.043], [4.254, 5.908, 22.348], [2.849, 7.648, 21.863], [8.13, 2.416, 23.806], [8.163, 7.588, 19.689], [9.47, 2.363, 20.197], [6.548, 6.442, 19.479], [1.591, 7.658, 23.448], [1.59, 4.157, 23.454], [8.099, 4.162, 21.849], [2.756, 8.678, 14.84], [5.103, 7.867, 19.025], [8.099, 0.666, 21.849], [6.84, 0.663, 23.432], [9.437, 6.096, 20.27], [2.755, 0.297, 19.627], [8.13, 9.413, 23.799], [3.056, 4.36, 19.128], [1.098, 3.384, 18.454], [8.286, 0.799, 19.694], [2.847, 4.15, 21.87], [0.44, 9.41, 23.876], [4.256, 9.408, 22.34], [3.834, 0.378, 17.898], [1.592, 0.658, 23.45], [1.194, 0.599, 18.339], [0.127, 7.663, 22.054], [10.085, 4.251, 19.57], [5.692, 9.412, 23.862], [8.131, 5.916, 23.801], [3.782, 6.322, 19.872], [8.101, 7.66, 21.847], [6.62, 1.595, 19.185], [8.758, 4.455, 18.248], [5.37, 0.662, 22.047], [0.718, 2.061, 17.021], [5.058, 1.978, 18.093], [7.446, 9.378, 16.853], [5.824, 8.677, 15.365], [7.038, 6.592, 14.348], [7.317, 3.763, 15.891], [2.117, 2.441, 15.842], [3.318, 4.176, 15.351], [9.01, 8.033, 17.941], [0.185, 5.881, 13.665], [8.576, 3.292, 15.093], [0.275, 10.18, 13.93], [4.066, 8.195, 17.41], [8.656, 9.366, 15.114], [10.148, 9.279, 14.993], [2.792, 10.302, 12.487], [0.374, 9.567, 16.316], [1.346, 7.652, 18.085], [4.185, 9.886, 15.881], [0.071, 7.833, 14.47], [7.893, 2.257, 14.151], [6.798, 4.938, 17.826], [4.516, 6.185, 15.302], [2.528, 7.041, 16.29]]}, "structure_after_r2SCAN": {"cell_angstrom": [10.5, 10.5, 29.0], "elements": "O O O O O Si Si O Si Si Si O Si Si O O O Si O Si Si O O Si Si Si O O O O O Si O O O O O O O O Si O O O Si O O O O O O O O Si O O O Si Si O Si Si Si O Si O Si O O O O O Hf O O O Hf O Hf O O O O O O O Hf O O O Hf Hf O O O O Hf O O O O O O Hf Hf O Hf O Hf O O Hf O O Hf Hf O O Hf O Hf O Hf O Hf O Hf O O Hf O Hf O O Hf O O O O O O O Hf Hf Lu O O O O Lu O Lu P O O O P O O O Lu O O Lu O Lu", "tags": "1010110000001111001011010011000100110011101000010101110010110100101101102112222212121122122122212121111111122221112221122112111222121212212112111111111111111111111111", "positions_angstrom": [[9.384, 7.347, 9.719], [6.463, 9.793, 5.122], [8.673, 6.354, 12.044], [7.145, 3.904, 5.503], [6.613, 4.872, 12.375], [9.273, 0.808, 8.853], [5.062, 9.721, 5.96], [4.737, 3.018, 6.046], [2.286, 0.317, 6.039], [1.471, 7.931, 7.308], [6.609, 5.971, 8.395], [3.157, 4.156, 7.776], [3.121, 6.447, 11.168], [8.643, 6.119, 10.401], [9.779, 9.96, 9.523], [4.004, 5.421, 12.042], [5.326, 6.929, 8.02], [5.747, 4.28, 6.237], [1.206, 8.19, 8.896], [3.699, 2.698, 7.235], [-0.034, 8.553, 9.894], [5.167, 3.681, 10.569], [3.79, 0.089, 5.403], [5.144, 4.288, 12.082], [8.681, 3.822, 6.07], [6.807, 9.943, 8.389], [0.346, 8.647, 11.412], [4.092, 7.657, 10.626], [4.597, 8.189, 5.85], [6.177, 4.528, 7.788], [0.676, 4.201, 8.414], [4.205, 2.502, 9.99], [8.748, 3.639, 7.69], [8.982, 10.395, 5.183], [1.982, 6.932, 12.212], [7.086, 5.966, 9.92], [1.889, 9.407, 6.751], [8.011, 6.479, 7.674], [9.746, 2.174, 9.596], [7.628, 0.765, 8.852], [2.178, 4.307, 9.061], [4.516, 2.015, 8.454], [4.804, 3.372, 13.379], [9.978, 0.842, 7.399], [9.97, 1.032, 5.783], [5.452, 10.163, 7.499], [8.366, 7.775, 5.36], [2.642, 3.05, 10.013], [2.732, 6.909, 7.056], [1.651, 5.427, 14.651], [0.962, 0.732, 5.175], [5.256, 9.64, 11.936], [4.493, 1.359, 11.049], [5.767, 7.07, 15.226], [9.45, 2.54, 5.423], [2.49, 1.681, 6.913], [6.391, 7.472, 11.875], [7.912, 9.303, 5.701], [5.514, 8.431, 10.94], [6.357, 8.995, 9.65], [9.066, 6.73, 6.414], [7.145, 6.348, 12.713], [4.341, 6.862, 6.711], [4.889, 5.607, 5.806], [4.278, 0.353, 12.282], [9.337, 5.275, 5.733], [9.744, 3.66, 8.96], [4.705, 0.787, 13.793], [0.046, 7.358, 6.745], [2.421, 5.668, 9.904], [9.345, 4.694, 10.143], [7.828, 9.237, 7.334], [9.434, 9.371, 21.936], [5.065, 3.177, 16.093], [2.987, 5.121, 17.037], [0.047, 0.622, 21.656], [6.765, 7.621, 23.027], [5.614, 2.371, 23.466], [4.175, 2.369, 21.947], [2.806, 9.363, 23.409], [1.302, 9.232, 19.693], [0.362, 5.872, 23.472], [1.332, 5.461, 19.51], [5.615, 5.875, 23.466], [9.699, 2.542, 15.536], [6.057, 0.787, 16.151], [6.766, 4.122, 23.032], [2.805, 5.866, 23.42], [3.975, 9.152, 19.772], [0.047, 4.12, 21.66], [9.431, 2.372, 21.939], [1.998, 7.321, 19.518], [2.769, 0.62, 21.461], [5.294, 4.119, 21.65], [2.806, 2.362, 23.425], [9.342, 4.389, 13.895], [9.433, 5.872, 21.935], [3.463, 2.214, 19.425], [0.362, 2.369, 23.476], [8.906, 0.298, 17.571], [6.66, 9.022, 18.637], [5.0, 3.948, 18.501], [9.178, 9.404, 19.804], [6.046, 2.173, 14.655], [-0.003, 9.337, 18.039], [6.242, 6.771, 16.753], [1.686, 8.988, 12.856], [5.296, 7.618, 21.641], [4.177, 5.868, 21.946], [2.772, 7.607, 21.46], [8.053, 2.375, 23.404], [8.138, 7.542, 19.294], [9.42, 2.342, 19.81], [6.568, 6.355, 19.152], [1.514, 7.617, 23.046], [1.512, 4.116, 23.052], [8.022, 4.121, 21.447], [2.755, 8.75, 14.558], [5.105, 7.732, 18.613], [8.022, 0.626, 21.447], [6.763, 0.622, 23.03], [9.388, 6.058, 19.865], [2.704, 0.257, 19.304], [8.053, 9.372, 23.397], [2.993, 4.336, 18.823], [1.074, 3.368, 18.053], [8.217, 0.803, 19.338], [2.77, 4.109, 21.468], [0.363, 9.369, 23.473], [4.179, 9.368, 21.938], [3.776, 0.394, 17.588], [1.514, 0.617, 23.048], [1.109, 0.639, 18.119], [0.05, 7.622, 21.652], [10.059, 4.223, 19.167], [5.614, 9.371, 23.46], [8.054, 5.875, 23.399], [3.798, 6.258, 19.552], [8.024, 7.619, 21.444], [6.55, 1.621, 18.872], [8.697, 4.381, 17.884], [5.292, 0.621, 21.645], [0.776, 1.974, 16.647], [4.992, 2.005, 17.814], [7.432, 9.467, 16.549], [5.799, 8.698, 15.168], [7.063, 6.616, 14.28], [7.448, 3.748, 15.504], [2.324, 2.338, 15.645], [3.356, 4.187, 15.089], [8.952, 8.065, 17.528], [0.186, 6.01, 13.412], [8.667, 3.267, 14.662], [0.278, 10.267, 13.613], [3.92, 8.167, 17.11], [8.669, 9.475, 14.811], [10.163, 9.424, 14.724], [2.748, 10.42, 12.156], [0.364, 9.898, 16.018], [1.226, 7.688, 17.669], [4.145, 9.929, 15.652], [0.146, 7.944, 14.383], [7.922, 2.219, 13.778], [6.698, 4.806, 17.483], [4.423, 6.254, 14.896], [2.436, 7.047, 15.944]]}, "run_times": ["melt and quench of 2 cells with the learned potential PET-MAD, 64 runs (166 atoms): 4,031 to 7,036 s each on 4 vCPUs (AMD EPYC).", "r²SCAN relaxation, 126 runs (166 atoms): 109 to 1,159 s each on 16 vCPUs (AMD EPYC, Intel Xeon).", "HSE06 single point, 4 runs (166 atoms): 487 to 1,197 s each on 16 vCPUs (AMD EPYC, Intel Xeon)."]}